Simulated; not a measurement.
{"formula": "Pd2AuGa", "space_group": "Fmmm", "property": "relaxed structure and formation energy", "method": {"name": "r²SCAN", "program": "dft", "known_error": "On alloys and other crystals with few anions or none in our tests, it missed measured formation enthalpies by 0.05 eV per atom and volumes by 1.5% on average. Its competing phases and elements may have used any of our builds. Put on one zero, their energies agreed within 0.13 meV per atom in nine of ten, but about one magnetic run in fifty ended in another state."}, "notes": ["A learned potential took the relaxation's first steps, and DFT finished it. No distortion of lower symmetry was looked for, except any that an order of spins or orbitals brings, so the crystal may be unstable against one.", "The values with spin–orbit coupling rest on a further run, with no atom moved. All the others leave it out.", "The hull is built from a list of measured and predicted phases of these elements, in the same method. Most of those were relaxed by a learned potential and then loosely by DFT, which in a few left the potential's cell as it was.", "In our tests the cohesive energies of 22 transition metals missed by 0.4 eV per atom on average, and a compound carries its elements' errors in proportion.", "The states at the Fermi level are averaged over about 0.1 eV.", "A label such as Pd1 counts that element's sites, in the structure's order.", "The formation energy is relative to fcc Pd (ferromagnetic in r²SCAN, unlike the real metal; the moments lower that metal by about 10 meV per Pd atom), fcc Au and α-Ga."], "values": {"formation_energy_eV_per_atom": -0.446, "energy_above_hull_meV_per_atom": 38, "cohesive_energy_eV_per_atom": 4.06, "band_gap_eV": 0.0, "states_at_fermi_level_per_eV_per_atom": 0.14, "unenhanced_sommerfeld_coefficient_mJ_per_K2_per_mol_of_atoms": 0.33, "density_g_per_cm3": 12.97, "volume_Å3_per_atom": 15.35, "magnetic_order": "none", "formation_energy_with_spin_orbit_eV_per_atom": -0.45, "band_gap_with_spin_orbit_eV": 0.0, "states_at_fermi_level_with_spin_orbit_per_eV_per_atom": 0.14, "dimensions_of_bonding": 3, "is_polar": false, "nearest_neighbours_Å": {"Pd–Ga": 2.56, "Au–Ga": 2.66}, "neighbours": {"Pd1": "4 Ga at 2.75 Å, 4 Au at 2.80 Å and 4 Pd at 2.87 Å [cuboctahedron]", "Pd2": "4 Ga (2 at 2.56 and 2 at 3.02 Å), 4 Au at 2.78 Å and 4 Pd at 2.87 Å", "Au": "4 Ga (2 at 2.66 and 2 at 3.06 Å) and 8 Pd (4 at 2.78 and 4 at 2.80 Å)", "Ga": "8 Pd (2 at 2.56, 4 at 2.75 and 2 at 3.02 Å) and 4 Au (2 at 2.66 and 2 at 3.06 Å) [cuboctahedron]"}, "shortest_distances_of_other_pairs_Å": {"Au–Au": 3.38, "Ga–Ga": 3.78}, "lowest_mixture_of_other_formulas": [{"formula": "Pd2Ga", "space_group": "Pnma", "share_of_atoms": 0.75, "formation_energy_eV_per_atom": -0.645, "structure_is_from": "the Materials Project"}, {"formula": "Au", "share_of_atoms": 0.25}], "energy_above_that_mixture_meV_per_atom": 38}, "structure": {"cell": {"a": 7.553, "b": 7.97, "c": 8.162}, "sites": [["Pd", "8f", 0.25, 0.25, 0.25], ["Pd", "8g", 0.2071, 0, 0], ["Au", "8h", 0, 0.2881, 0], ["Ga", "8i", 0, 0, 0.2483]], "relaxed_in": "r²SCAN", "before_relaxation": {"source": "a calculated one from the Alexandria database", "space_group": "Fmmm", "cell": {"a": 7.612, "b": 8.06, "c": 8.254}, "sites": [["Pd", "8f", 0.25, 0.25, 0.25], ["Pd", "8g", 0.2089, 0, 0], ["Au", "8h", 0, 0.2867, 0], ["Ga", "8i", 0, 0, 0.2483]]}}, "notes_on_the_results": {"notes": ["Another structure of this formula, one built by analogy with a form of Pd₂AuIn, in space group Fm-3m, lies 66 meV per atom above the crystal.", "No lower state came from starting with parallel spins.", "Its electrons could fill whole bands, but these overlap the next by at least 0.96 eV."]}, "run_times": {"relaxation_and_ground_state": ["The learned potential PET-MAD, first guess at the structure, which DFT may not use (8 atoms): 8 s on 4 vCPUs (Intel Xeon).", "r²SCAN single point, 5 runs (8 atoms): from 10 s (75 k-points, spin-polarised) to 38 s (9×9×9 k-mesh) on 4 vCPUs, summing to 1.7 min.", "r²SCAN relaxation, 2 runs (8 atoms): 12 s (7×7×7 k-mesh, 6 steps) and 14 s (9×9×9 k-mesh, 5 steps) on 16 vCPUs (Intel Xeon).", "r²SCAN single point with band energies, 2 runs (8 atoms, 7×7×7 k-mesh): 21 s (bands at 280 k-points) and 32 s (bands at 1,026 k-points) on 16 vCPUs (Intel Xeon).", "r²SCAN single point with band energies, 2 runs (8 atoms, 7×7×7 k-mesh, bands at 30 k-points): 11 to 12 s each on 4 vCPUs (AMD EPYC).", "r²SCAN single point with density of states (8 atoms, 6×6×6 k-mesh, 12×12×12 k-mesh for the density of states): 17 s on 16 vCPUs (Intel Xeon).", "r²SCAN+SOC single point with density of states (8 atoms, 6×6×6 k-mesh, 12×12×12 k-mesh for the density of states): 31 s on 16 vCPUs (Intel Xeon).", "Together these used 43 vCPU-minutes."]}}